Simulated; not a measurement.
{"fragment": "I", "formula": "I", "covered_by": "F*, 12 in the cell, or 11.9 a nm²", "face": "Rh(111)", "about": "Part of a network of reactions for the thermal atomic layer deposition of Rh on itself. The slab was cut from the crystal at rev-vdW-DF2's lattice (a = 3.811 Å), and is 6.6 Å thick, with its lowest 50% of atoms held. In rev-vdW-DF2's tests of this slab with Cl, CO and an adatom, a finer k-mesh than the energies' moved an energy of adsorption by up to 0.01 eV (0.6%), a wider cell (where the site was the same) by 0.04 eV (2.1%), and more held layers by 0.06 eV (3.0%), where the percentages are of those energies' mean size. The clean slab has no moment in rev-vdW-DF2, but r²SCAN+rVV10 has a magnetic state that is 3 meV an atom lower, which isn't used.", "method": "Plane-wave PAW DFT in our DFT code. rev-vdW-DF2 made the structures and vibrations, from starts that learned potentials proposed, and r²SCAN+rVV10, optB88-vdW and RPBE are single points on those structures. optB88-vdW is close kin to rev-vdW-DF2, so their agreement shows little. RPBE has no dispersion, so it binds large fragments too weakly, to the slab and to each other. A star marks what is adsorbed. Energies are electronic, with no zero-point energy unless they say so. PET-MAD ran with D3 dispersion. The slab is Rh64, with its lowest 32 atoms held, in a cell of 1.01 nm² by 22.5 Å, with a dipole correction. Its k-mesh is 2×2 shifted for structures and 3×3 shifted for energies, which are extrapolated from a Gaussian smearing of 0.2 eV. Each energy had a search for lower electronic states. rev-vdW-DF2's also tested for a magnet, and the other methods have spin only where it found one. In a bond or a structure the slab's atoms are marked (s) and the layer's (l), and z is from the slab's highest atom under the layer alone. Atoms count as bonded within 1.22 times the sum of their covalent radii plus 0.1 Å, and hollows of different stacking aren't told apart. Wavenumbers are with the slab held still, so by the reduced mass the stretch of a bond to one of its atoms is too low, by up to about half where that atom is much the lighter. The layer is held still too, so the stretch of a heavy atom's bond to one of its light atoms can be several times too low. The layer's copies are spectators, and whatever the equation names is added to them. Every structure has that same count, which stay whole on the slab but are arranged anew, and its energy is taken against the layer alone, as its own search arranged it, which needn't be the lowest way. What is added can squeeze the spectators into the rest of a small cell, which can cost more than on a wide face at this coverage. Only a metal atom that is added, bare or in a complex, may bond to spectators, and not if one of its ligands is their like. Any other bond to one counts as another species, and so as another step. Whether such a layer would form, or last at a process's temperature, isn't tested here.", "the_layer_alone_in_rev-vdW-DF2": {"copies_by_their_bonds": {"F to 2 Rh": 6, "F to 1 Rh": 4, "F to 3 Rh": 2}}, "known_errors": ["Against 9 binding energies of H, O and small molecules on Ru, Rh and Ir, derived from measurements, the mean absolute error was 0.33 eV (29% of the mean size) in rev-vdW-DF2, 0.49 (43%) in r²SCAN+rVV10, 0.33 (29%) in optB88-vdW and 0.29 (25%) in RPBE. In rev-vdW-DF2, all of them were too strong. RPBE's error is mostly that of NH₃ and two alkanes, which it binds too weakly or not at all. In rev-vdW-DF2, 7 differences between them of over 0.2 eV (0.61 on average) were 25% off, and 100% had the right sign. So rev-vdW-DF2 missed our pass mark (0.2 eV and 25%, with differences under 50% off and 85% right in sign). Trends between faces are barely tested. No measured case had a halogen, a precursor or a large ligand, or was on Mo or a compound.", "That check is of clean faces. Among spectators only two values were checked, water's binding among O on Ru and CO's barrier to burning among O on Rh (with 0.44 of a layer, against the measured 0.5), and the mean absolute error was 0.18 eV (20% of the mean size) in rev-vdW-DF2, 0.33 (37%) in r²SCAN+rVV10, 0.18 (21%) in optB88-vdW and 0.27 (30%) in RPBE. These are too few for a pass.", "A lower arrangement may exist. A fragment that is no step's reactant has seldom had such a start.", "Of 161 random states and tops on covered faces, a search twice as long from another seed found one lower by over 0.1 eV for 29 (18%), by 1.12 eV at most, and only a higher one for 25. It found one for 1 of the 2 that had none.", "In 14 random cases with no spin in the narrower cells, VASP's r²SCAN+rVV10 gave the saddles' heights over their two ends within 0.008 eV of this program's on average (1.0% of their mean size), and 0.04 eV at worst."], "search": "The learned potential PET-MAD relaxed 72 starts, and then 32 changes to the lowest. Some were set aside, as it bonded to a spectator (16 starts). Another learned potential relaxed the lowest again. DFT relaxed 5 of the proposed structures.", "reaction": "I(g) → I*", "its_energy_eV": {"covered": {"rev-vdW-DF2": -2.41, "r²SCAN+rVV10": -2.38, "optB88-vdW": -2.34, "RPBE": -1.39, "range": "1.02 eV, 48% of their mean size (0.07 eV without RPBE)", "signs": "agree"}, "clean": {"rev-vdW-DF2": -3.4, "r²SCAN+rVV10": -3.62, "optB88-vdW": -3.31, "RPBE": -2.64}}, "rise_from_the_clean_face_eV": {"rev-vdW-DF2": 0.98, "r²SCAN+rVV10": 1.23, "optB88-vdW": 0.97, "RPBE": 1.26, "range": "0.29 eV, 26% of their mean size (0.26 eV without RPBE)", "signs": "agree"}, "in_rev-vdW-DF2": {"bonded": "I to 3 Rh", "bonded_on_the_clean_face": "I to 3 Rh", "bonds_to_the_slab_Å": {"I1–Rh(s)": [2.58, 2.7, 2.71]}, "bader_charge_e": 0.39, "work_function_eV": {"the_layer_alone": 8.14, "with_it": 7.56}, "wavenumbers_cm-1": "76 94 145", "to_the_nearest_spectators_Å": ["I1–F(l) 3.02", "I1–F(l) 3.02", "I1–F(l) 3.12"], "structure_Å": "I1 0.00 0.00 2.10; Rh(s) -0.15 -1.67 -0.02; Rh(s) -1.51 0.70 -0.03; Rh(s) 1.16 0.66 -0.11; F(l) -0.02 3.01 1.87; F(l) 2.60 -1.51 1.88; F(l) -3.06 -0.12 1.53"}, "run_times": ["a search for a fragment's layers with the learned potential PET-MAD (88 atoms): 1,709 s on 16 vCPUs (AMD EPYC).", "anneals by molecular dynamics, and relaxations with a learned potential, and not DFT (76 atoms): 104 s on one shared H100.", "relaxations with a learned potential, and not DFT, 2 runs (76 to 77 atoms): 1 to 2 s each on one shared H100.", "rev-vdW-DF2 relaxation of a slab in our DFT code, 9 runs (76 to 77 atoms): 58 to 432 s each on 16 vCPUs (AMD EPYC, Intel Xeon).", "rev-vdW-DF2 single point on a slab in our DFT code, with a search for lower electronic states, 3 runs (76 to 77 atoms): 21 to 582 s each on 16 vCPUs (AMD EPYC, Intel Xeon).", "a search for a fragment's poses with the learned potential PET-MAD (65 atoms): 43 s on 16 vCPUs (AMD EPYC).", "a search for a fragment's poses among spectators with the learned potential PET-MAD (77 atoms): 259 s on 16 vCPUs (AMD EPYC).", "r²SCAN+rVV10 single point on a slab in our DFT code, with a search for lower electronic states, 2 runs (76 to 77 atoms): 120 to 216 s each on 16 vCPUs (AMD EPYC).", "optB88-vdW single point on a slab in our DFT code, with a search for lower electronic states, 2 runs (76 to 77 atoms): 36 to 104 s each on 16 vCPUs (AMD EPYC, Intel Xeon).", "RPBE single point on a slab in our DFT code, with a search for lower electronic states, 2 runs (76 to 77 atoms): 35 to 107 s each on 16 vCPUs (AMD EPYC, Intel Xeon).", "rev-vdW-DF2 force constants of an adsorbate by finite differences in our DFT code (77 atoms): 274 s on 16 vCPUs (Intel Xeon)."]}